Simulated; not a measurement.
{"material": "amorphous AlN", "defect": "Zn in place of Al", "method": "These results are calculated by density functional theory, in the hybrid HSE06 unless a key names another functional. The film is modelled by 6 periodic cells, with no surface, which were chosen from 12 for a low energy and a wide gap. First the learned potential PET-MAD-S 1.6 quenched them from the melt at about 100 K/ps, with springs to keep hot anions from pairing. r²SCAN then aged each by keeping whichever of over 100 local disturbances lowered it, and r²SCAN+rVV10 relaxed it to zero stress. Plain r²SCAN then relaxed its atoms once more. Each site is a random Al atom of a cell. The film only relaxes about the defect, and isn't melted or annealed with it, so an impurity that was there during growth may be bonded otherwise. Our plane-wave PAW DFT code relaxed each charge at fixed volume and spin, first in r²SCAN (500 eV) from distorted starts and from the neighbouring charges' structures, and then in HSE06 (450 eV) from the best of those, at the k-point (¼, ¼, ¼), with Γ too for the band edges. Spin–orbit coupling and zero-point motion are left out. Charged cells have Kumagai and Oba's correction, and vertical levels that of Gake et al., both in our own code, with the film's dielectric constants from perturbation theory in r²SCAN, at Γ in one to three of its cells.", "known_error": "In our tests, mostly on vacancies, H and main-group guests in oxides and nitrides, a site's thermodynamic level in HSE06 moved by 0.05 eV in VASP at the same structures (root mean square), by 0.2 in a cell four times as large, and by 0.2 with 60% more starts, which moved a mean of six sites by 0.1. Most hardly moved, and a few by 1 eV or more. Those starts moved HSE06's vertical levels by 0.4 eV, and formation energies in both HSE06 and r²SCAN by 0.2, apart from two sites in Si₃N₄. Where we compared them, HSE06's gaps of such cells lay from about 1.5 eV under measured ones (SiO₂ and AlN) to about 1 over (Nb₂O₅), so whether a level near an edge is in a real film's gap isn't settled.", "check_against_measurements": "We found no measured level of an identified defect in an amorphous nitride. In HSE06, eleven vertical levels in amorphous oxides were 0.9 eV from measured absorption, photoemission and detrapping energies (root mean square), which misses our bar of 0.6, though an absorption also has the attraction that these leave out. The error in a change was 1.2 eV, against 2.1 for predicting none. HSE06's thermodynamic levels in two silicate glasses failed against redox potentials in melts: under 80% of pairs were in order, and changes were worse than predicting none. A melt compensates each charge and these cells don't, and the errors follow the defect's charge, by about 1 eV for each unit.", "definitions": "A level is the Fermi level at which two relaxed charges are equal in energy, whatever barrier lies between them. A vertical level keeps the atoms of its first charge, and has no attraction between electron and hole. Each method's edges are its own highest filled and lowest empty levels of the same cell with nothing added. They can be tail states, and they and the film's own traps can lie on the miscoordinated atoms that a fast quench leaves. U is the level at which a charge gains an electron less that at which it loses one. It is given only at sites where every carrier is on or beside the defect, and the spin on the Zn changes in both steps with no bond between anions made or broken, so its mean needn't be the difference of the mean levels. A carrier counts as spread if under about half of it lies in a sphere of 15 atoms' volume. So small a cell can't hold a shallow, hydrogen-like state. A state with no unpaired electron is spin-restricted. Each method has its own state of each charge, which is the lowest that it found, except that one with a spread carrier has to be 0.7 eV lower to count, and one with a carrier trapped elsewhere 0.5 eV. Charges that weren't tried can be lower, as the film itself can trap further carriers. A bond is any contact within 0.45 Å of the covalent radii's sum that no third atom bridges at over 80°. Formation energies have the Fermi level at the method's own valence edge, and exchange atoms with hcp Zn and fcc Al. They leave out what the glass itself gained, where undoing the defect shows a gain. If the Zn held all the change, its formal valence would be the charge plus 3. An atom's spin or share is that in its Voronoi cell.", "charges_tried": ["0", "−1"], "site": "3 of 6", "place_angstrom": [1.85, 4.06, 8.41], "bonds_of_the_Al_that_was_there_in_r2scan": "N at 1.84, N at 1.89, N at 1.89, N at 2.19 Å", "the_host_cells_atoms_by_number_of_bonds_in_r2scan": {"Al": {"4": 52, "5": 2}, "N": {"3": 3, "4": 48, "5": 3}}, "structure_before_relaxing_made_from_the_r2scan_host": {"lattice_angstrom": [[10.705, 0.008, -0.05], [0.007, 10.596, -0.036], [-0.052, -0.034, 10.426]], "positions_angstrom": {"Al1": [0.18, 5.6, 6.19], "Al2": [9.74, 8.95, 0.03], "Al3": [0.81, 7.41, 4.49], "Al4": [8.64, 6.79, 5.51], "Al5": [7.85, 10.58, 8.71], "Al6": [9.98, 5.23, 3.28], "Al7": [3.62, 3.82, 0.92], "Al8": [7.0, 4.4, 2.62], "Al9": [1.84, 9.58, 0.05], "Al10": [10.07, 8.92, 7.12], "Al11": [5.59, 8.86, 8.34], "Al12": [6.46, 2.64, 7.84], "Al13": [5.96, 7.33, 3.9], "Al14": [3.19, 8.7, 2.7], "Al15": [0.47, 6.68, 9.17], "Al16": [4.3, 9.15, 5.43], "Al17": [2.91, 1.41, 4.51], "Al18": [7.41, 5.04, 7.98], "Al19": [2.12, 4.31, 3.84], "Al20": [-0.01, 2.29, 3.28], "Al21": [10.33, 1.39, 9.77], "Al22": [5.8, 7.03, 6.64], "Al23": [6.03, 1.78, 0.34], "Al24": [1.86, 9.56, 5.66], "Al25": [9.73, 3.55, 8.34], "Al26": [4.44, 5.4, 8.62], "Al27": [6.27, 4.8, 10.29], "Al28": [8.94, 8.24, 2.96], "Al29": [2.64, 1.92, 9.81], "Al30": [7.32, 9.58, 5.58], "Al31": [3.19, 8.3, 8.06], "Al32": [8.57, 0.94, 3.85], "Al33": [0.53, 4.23, 0.77], "Al34": [9.81, 0.95, 6.47], "Al35": [3.13, 6.24, 6.01], "Al36": [1.28, 0.94, 7.89], "Al37": [5.68, 10.45, 3.06], "Al38": [5.76, 1.91, 4.73], "Al39": [8.4, 3.54, 5.39], "Al40": [3.64, 7.24, 0.07], "Al41": [3.62, 3.23, 6.63], "Al42": [4.62, 9.96, 0.2], "Al43": [8.93, 6.2, 0.75], "Al44": [4.25, 5.97, 2.02], "Al45": [0.58, 10.03, 2.76], "Al46": [4.13, 0.78, 7.37], "Al47": [8.62, 3.26, 1.11], "Al48": [0.91, 7.22, 1.64], "Al49": [5.06, 4.71, 4.13], "Al50": [3.23, 1.11, 2.06], "Al51": [6.83, 8.67, 0.51], "Al52": [8.11, 7.39, 8.66], "Al53": [8.48, 0.32, 1.46], "N54": [9.85, 3.17, 10.23], "N55": [0.58, 10.27, 6.71], "N56": [6.72, 3.4, 0.99], "N57": [0.59, 3.99, 2.74], "N58": [9.0, 1.91, 2.27], "N59": [4.45, 5.41, 0.15], "N60": [7.79, 5.81, 9.69], "N61": [6.46, 10.6, 1.27], "N62": [7.19, 8.9, 9.14], "N63": [4.9, 6.19, 5.27], "N64": [6.61, 1.32, 9.07], "N65": [4.46, 1.24, 3.45], "N66": [10.4, 7.02, 3.04], "N67": [0.54, 9.0, 1.15], "N68": [2.75, 3.11, 5.08], "N69": [5.2, 2.13, 6.54], "N70": [2.11, 7.81, 9.44], "N71": [4.82, 8.82, 3.64], "N72": [5.82, 8.92, 6.45], "N73": [8.43, 8.01, 1.15], "N74": [1.66, 8.97, 3.89], "N75": [5.11, 8.23, 0.43], "N76": [7.69, 7.96, 4.39], "N77": [6.9, 0.4, 4.43], "N78": [9.37, 5.09, 5.05], "N79": [5.91, 5.89, 2.78], "N80": [3.18, 10.01, 1.32], "N81": [4.1, 2.0, 0.57], "N82": [2.02, 3.67, 10.25], "N83": [10.42, 1.91, 7.93], "N84": [4.74, 7.16, 8.19], "N85": [9.12, 0.07, 10.19], "N86": [3.3, 0.11, 5.81], "N87": [2.81, 7.11, 1.82], "N88": [0.28, 5.02, 7.99], "N89": [6.64, 3.56, 4.31], "N90": [1.51, 1.14, 3.07], "N91": [8.14, 3.51, 7.27], "N92": [2.87, 8.1, 6.28], "N93": [10.35, 7.49, 5.97], "N94": [7.57, 6.6, 7.03], "N95": [9.39, 10.05, 2.99], "N96": [3.17, 4.89, 7.42], "N97": [8.66, 4.9, 2.04], "N98": [3.66, 4.38, 2.74], "N99": [1.35, 0.59, 9.76], "N100": [5.85, 4.27, 8.54], "N101": [9.58, 2.03, 4.94], "N102": [4.12, 9.98, 8.68], "N103": [2.76, 2.12, 7.95], "N104": [9.89, 8.01, 8.79], "N105": [0.11, 6.04, 0.43], "N106": [8.57, 10.18, 6.89], "N107": [1.65, 5.79, 4.98], "Zn108": [1.85, 4.06, 8.41]}}, "gap_in_hse06_ev": 3.42, "gap_in_r2scan_ev": 2.65, "levels": [{"charges": "0/−1", "above_valence_edge_in_hse06_ev": 0.84, "below_conduction_edge_in_hse06_ev": 2.59, "above_valence_edge_in_r2scan_ev": 0.33, "notes_on_hse06": ["Here a carrier lies mainly on the film's atoms beyond the defect's first neighbours at charge 0, in a trap that the film has anyway or that the defect made."]}], "states_in_hse06": [{"charge": "0", "unpaired_electrons": 1, "carriers": "some trapped elsewhere in the film", "lowest_of_the_charges_tried_at_fermi_levels": "below 0.84 eV", "formation_energy_in_r2scan_ev": 2.85, "bonds_of_the_added_Zn": "N at 1.96, N at 1.98, N at 2.00 Å", "atoms_with_most_spin": [{"atom": "N75", "spin": 0.76, "from_the_added_atom_angstrom": 5.6, "bonds": "Al at 1.85, Al at 1.87, Al at 1.93 Å"}], "unpaired_electrons_tried_in_either_method": [1], "starts": {"HSE06": 3, "r²SCAN": 9}, "largest_force_ev_per_angstrom": 0.02, "relaxed_positions_of_atoms_that_moved_over_0.15_angstrom": {"Al42": [4.59, 10.15, 0.07], "N82": [2.04, 3.6, 10.41], "N88": [0.12, 5.13, 7.99], "Zn108": [1.82, 4.29, 8.55]}}, {"charge": "−1", "unpaired_electrons": 0, "lowest_of_the_charges_tried_at_fermi_levels": "above 0.84 eV", "formation_energy_in_r2scan_ev": 3.18, "correction_included_in_hse06_ev": 0.17, "bonds_of_the_added_Zn": "N at 1.95, N at 1.98, N at 1.99 Å", "unpaired_electrons_tried_in_either_method": [0], "starts": {"HSE06": 1, "r²SCAN": 7}, "largest_force_ev_per_angstrom": 0.025, "relaxed_positions_of_atoms_that_moved_over_0.15_angstrom": {"N82": [2.02, 3.61, 10.41], "N88": [0.12, 5.14, 7.99], "N103": [2.84, 1.98, 7.96], "Zn108": [1.81, 4.29, 8.55]}}]}